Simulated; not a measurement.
{"formula": "La2YScO6", "space_group": "P2_1/c", "property": "band gap", "method": {"name": "HSE06, without phonons or spin–orbit coupling, but for the values that name the coupling", "program": "dft"}, "notes": ["HSE06's band edges were sought on its k-mesh, at points where the ground state's bands lie at or near their edges, and where its own levels pointed to a narrower gap. So a place that symmetry doesn't fix is usually taken from those bands, and is only rough.", "Coordinates of k are in the reciprocal axes of the conventional cell."], "values": {"band_gap_eV": 6.1, "gap_type": "indirect", "valence_top_at": "near k = (0.29, 0.13, −0.33)", "conduction_bottom_at": "Γ", "least_direct_gap_eV": 6.15, "least_direct_gap_at": "Γ", "band_gap_with_spin_orbit_eV": 6.11}, "structure": {"cell": {"a": 5.776, "b": 5.957, "c": 10.094, "beta": 124.6}, "sites": [["La", "4e", 0.264, 0.0488, 0.7496], ["Y", "2a", 0, 0, 0], ["Sc", "2d", 0.5, 0, 0.5], ["O", "4e", 0.1428, 0.0466, 0.2583], ["O", "4e", 0.266, 0.6915, 0.06], ["O", "4e", 0.374, 0.2056, 0.0631]], "relaxed_in": "r²SCAN", "starting_structure": "a calculated one from the Alexandria database"}, "ground_state": {"method": "r²SCAN", "program": "dft", "energy_above_hull_meV_per_atom": 21, "band_gap_eV": 4.71, "magnetic_order": "none"}, "notes_on_the_results": {"notes": ["The gap with spin–orbit coupling is HSE06's, plus the 0.01 eV that the coupling adds to the gap in r²SCAN on this structure."], "on_the_method": {"known_error": "In our tests on 19 crystals other than halides to which it gave over 6 eV, HSE06 missed the measured gap, mostly an edge of absorption, by 0.65 eV on average, and was usually too narrow."}}, "run_times": {"this_property": ["HSE06 single point with band energies (20 atoms, 24 k-points, bands at 6 k-points): 28 s on 16 vCPUs (AMD EPYC).", "r²SCAN+SOC single point with band energies (20 atoms, 36 k-points, with a search for the band edges over many further k-points): 24 s on 16 vCPUs (AMD EPYC).", "Together these used 14 vCPU-minutes.", "Of these, the runs added for a study of the band edges with spin–orbit coupling (methods run: r²SCAN+SOC) used 6.4 vCPU-minutes.", "A calculation may also rest on runs that weren't added for it."]}}